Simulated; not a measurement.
{"formula": "RbH", "space_group": "Fm-3m", "property": "relaxed structure and ground state", "method": {"name": "r²SCAN+D4", "program": "dft", "in_general": "The crystal is relaxed with density functional theory in a plane-wave PAW code, using r²SCAN+D4, with spin. That is r²SCAN, a meta-GGA functional, with the D4 correction for dispersion forces. DFT starts from a learned potential's guess (PET-MAD or PET-OMat) where that lies near the starting structure, and from the starting structure too where the guess goes far. A few collinear magnetic orders are tried wherever a moment survives, and the relaxation keeps the starting symmetry unless such an order lowers it. All this is at 0 K, for perfectly ordered crystals, without zero-point energy, spin–orbit coupling or a Hubbard U. D4 adds an attraction between pairs of atoms, whose strength goes by their elements, their numbers of neighbours and their estimated charges, and a term for triples. For many elements the pairs' strength can change abruptly with the number of neighbours, which put steps of up to 40 meV per atom in the energies of their measured crystals as we scaled the cells. Such steps turned up with Be, Na, Mg, K, Ca, Cr, Mn, Fe, Co, Ni, Rb, Sr, Tc, Ru, Pd, In, Sn, Cs, Ba, Eu, Re, Os, Tl and Pb, though seldom with some of them. Smaller ones, of up to about 7 meV per atom, also turned up with some of the other elements, most often Mo and W."}, "notes": ["The dispersion term of r²SCAN+D4 can change abruptly with an atom's number of neighbours. As we scaled measured crystals' cells, this put steps of up to 11 meV per atom in the energies of some with Rb. We didn't check this crystal or its elements' references for such a step. One could make its cell and energy wrong."], "values": {"volume_Å3_per_atom": 26.43, "density_g_per_cm3": 2.72, "formation_energy_eV_per_atom": -0.295, "band_gap_eV": 3.31, "least_direct_gap_eV": 3.31, "magnetic_order": "none"}, "structure": {"cell": {"a": 5.957}, "sites": [["Rb", "4a", 0, 0, 0], ["H", "4b", 0.5, 0.5, 0.5]], "relaxed_in": "r²SCAN+D4", "starting_structure": "a measured one, of the deuterated compound, from the Crystallography Open Database", "before_relaxation": {"space_group": "Fm-3m", "cell": {"a": 6.026}, "sites": [["Rb", "4a", 0, 0, 0], ["H", "4b", 0.5, 0.5, 0.5]]}}, "measured": ["Measured at 298 K: a = 6.026 Å (Fahlquist et al., Journal of the American Chemical Society, 2011; COD 4106785). That crystal had deuterium in place of hydrogen. The relaxed volume is 3.4% smaller."], "notes_on_the_results": {"notes": ["Relaxed RbH: space group Fm-3m, 2 atoms in the primitive cell, 26.43 Å³ per atom, 2.72 g/cm³", "Neighbours: Rb has 6 H at 2.98 Å [RbH₆ octahedron]. H has 6 Rb at 2.98 Å.", "Formation energy: −0.295 eV per atom, from bcc Rb (space group Im-3m) and H₂ molecules.", "Magnetism: no moments survive from a start with parallel spins.", "Band gap (r²SCAN+D4): 3.31 eV, direct, at L."]}, "run_times": {"this_calculation": ["r²SCAN+D4 single point (2 atoms, 6×6×6 k-mesh, spin-polarised): 4 s on 4 vCPUs (Intel Xeon).", "r²SCAN+D4 relaxation, 2 runs (2 atoms): 3 s (9×9×9 k-mesh, 2 steps) and 4 s (6×6×6 k-mesh, 5 steps) on 4 vCPUs (Intel Xeon).", "r²SCAN+D4 single point with band energies, 2 runs (2 atoms, 6×6×6 k-mesh): 3 s (bands at 47 k-points) and 3 s (bands at 3 k-points) on 4 vCPUs (Intel Xeon).", "Together these used 68 vCPU-seconds."]}}